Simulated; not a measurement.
{"formula": "CuCr2Se4", "space_group": "Fd-3m", "property": "relaxed structure and formation energy", "method": {"name": "r²SCAN", "program": "dft", "known_error": "On magnetic metals in our tests, it missed measured formation enthalpies by 0.08 eV per atom and volumes by 2% on average. Its competing phases and elements may have used any of our builds. Put on one zero, their energies agreed within 0.13 meV per atom in nine of ten, but about one magnetic run in fifty ended in another state."}, "notes": ["A learned potential took the relaxation's first steps, and DFT finished it. No distortion of lower symmetry was looked for, except any that an order of spins or orbitals brings, so the crystal may be unstable against one.", "The hull is built from a list of measured and predicted phases of these elements, in the same method. Most of those were relaxed by a learned potential and then loosely by DFT, which in a few left the potential's cell as it was.", "In our tests the cohesive energies of 22 transition metals missed by 0.4 eV per atom on average, and a compound carries its elements' errors in proportion.", "The states at the Fermi level are averaged over about 0.1 eV.", "The formation energy is relative to fcc Cu, antiferromagnetic bcc Cr and trigonal Se.", "Our list of phases has no other structure of this formula, so none was compared.", "Without a U, r²SCAN can turn an insulating sulfide or selenide with moments into a metal, as r²SCAN did GaV₄S₈ in our tests, though most such metals had no gap in HSE06 either.", "r²SCAN can give a metal moments that are too large, or that the real one lacks, and can choose the wrong order."], "values": {"formation_energy_eV_per_atom": -0.709, "energy_above_hull_meV_per_atom": 0, "cohesive_energy_eV_per_atom": 3.71, "band_gap_eV": 0.0, "states_at_fermi_level_per_eV_per_atom": 0.34, "unenhanced_sommerfeld_coefficient_mJ_per_K2_per_mol_of_atoms": 0.79, "density_g_per_cm3": 5.75, "volume_Å3_per_atom": 19.94, "magnetic_order": "ferromagnetic", "kind_of_order_is_decided_in_this_method": true, "net_moment_μB_per_formula_unit": 5.26, "dimensions_of_bonding": 3, "is_polar": false, "nearest_neighbours_Å": {"Cu–Se": 2.37, "Cr–Se": 2.52}, "neighbours": {"Cu": "4 Se at 2.37 Å [CuSe₄ tetrahedron]", "Cr": "6 Se at 2.52 Å [CrSe₆ octahedron, angles 87 to 93°]", "Se": "1 Cu at 2.37 Å and 3 Cr at 2.52 Å"}, "shortest_distances_of_other_pairs_Å": {"Cr–Cr": 3.67}, "lowest_mixture_of_other_formulas": [{"formula": "Cu3Cr9Se16", "space_group": "R3m", "share_of_atoms": 0.889, "formation_energy_eV_per_atom": -0.733, "structure_is_by_analogy": true}, {"formula": "CuSe", "space_group": "P-3m1", "share_of_atoms": 0.095, "formation_energy_eV_per_atom": -0.203, "structure_is_from": "our own calculations"}, {"formula": "Se", "share_of_atoms": 0.016}], "energy_above_that_mixture_meV_per_atom": -39}, "measured": ["Measured at 293 K: a = 10.337 Å (Okońska-Kozlowska et al., Acta Crystallographica C, 1993; COD 2001431). The relaxed volume is 1.1% larger. In the measured cell, the relaxed fractional coordinates put every atom within 0.01 Å of its measured place.", "The measured magnetic order is ferromagnetic, perhaps in a conical pattern, by muon spin rotation and magnetisation, on a polycrystal (Sadrollahi et al., arXiv:2402.01562, 2024).", "The measured net moment is 5.03 ± 0.13 μB per formula unit, at 4.2 K, by magnetisation measurement (quoted by Kimura et al., Physical Review B, 2001).", "The measured ordered moment of its Cr atoms is 2.64 μB, by polarised neutron diffraction, on a single crystal (Yamashita et al., Journal of the Physical Society of Japan, 1979).", "The measured Curie temperature is 430 K (quoted by Bordács et al., arXiv:0907.5087, 2009).", "The measured Weiss temperature is 465 K (quoted by Malicka et al., Materials, 2023).", "The measured bulk modulus is 82 ± 5 GPa, at 300 K, by x-ray diffraction under pressure, on a powder (Efthimiopoulos et al., The Journal of Physical Chemistry C, 2017).", "The measured resistivity is about 300 μΩ cm, at room temperature, on a single crystal (quoted by Bettinger et al., 2008).", "A real order can be non-collinear, or repeat over a longer distance than any of the few arrangements that are calculated.", "A measured moment includes the orbital part, which a calculation without spin–orbit coupling leaves out.", "An ordered moment that is measured by neutrons includes the orbital part, and in an antiferromagnet is lowered by zero-point fluctuations of the spins, while a calculated one is the spin within a sphere.", "Measured: band gap 0 eV (spinel, metallic, no gap).", "Measured: density 5.818 g/cm³ (spinel, ceramic, X-ray density).", "Measured: saturation moment per atom 0.7186 μB (4.2 K, magnetometry).", "Measured: saturation moment per atom 0.7157 μB (single crystal, magnetization).", "Measured: saturation moment per atom 0.68 μB (5 K, magnetometry).", "Measured: volume 19.72 Å³/atom (293 K, diffraction)."], "structure": {"origin_choice": 2, "cell": {"a": 10.375}, "sites": [["Cu", "8a", 0.125, 0.125, 0.125], ["Cr", "16d", 0.5, 0.5, 0.5], ["Se", "32e", 0.2571, 0.2571, 0.2571]], "relaxed_in": "r²SCAN", "before_relaxation": {"source": "a measured one from the Crystallography Open Database", "space_group": "Fd-3m", "origin_choice": 2, "cell": {"a": 10.337}, "sites": [["Cu", "8a", 0.125, 0.125, 0.125], ["Cr", "16d", 0.5, 0.5, 0.5], ["Se", "32e", 0.2574, 0.2574, 0.2574]]}}, "notes_on_the_results": {"notes": ["Through its 4 Se, Cu shares corners with 12 Cr. Through its 6 Se, Cr shares edges with 6 Cr, and corners with 6 Cu.", "The relaxed crystal is itself among the listed phases, one from the Materials Project, and the Materials Project or the COD lists a sample in its space group."]}, "run_times": {"relaxation_and_ground_state": ["r²SCAN single point, 4 runs (14 atoms): from 11 s (6×6×6 k-mesh, light settings) to 36 s (6×6×6 k-mesh, spin-polarised, light settings) on 4 vCPUs, summing to 1.7 min.", "r²SCAN single point, 5 runs (spin-polarised): from 15 s (14 atoms, 6×6×6 k-mesh, light settings) to 46 s (28 atoms, 196 k-points) on 16 vCPUs (AMD EPYC), summing to 3.0 min.", "r²SCAN relaxation, 3 runs (spin-polarised): from 9 s (14 atoms, 5×5×5 k-mesh, 5 steps) to 70 s (28 atoms, 196 k-points, 4 steps) on 16 vCPUs (AMD EPYC), summing to 2.2 min.", "r²SCAN single point with band energies (14 atoms, 7×7×7 k-mesh, bands at 47 k-points, spin-polarised): 16 s on 16 vCPUs (AMD EPYC).", "Together these used 95 vCPU-minutes."]}}